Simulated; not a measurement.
{"fragment": "AlI3", "formula": "AlI3", "covered_by": "I*, 6 in the cell, or 5.2 a nm²", "face": "Al₃Sc(111)", "about": "Part of a network of reactions for the thermal atomic layer deposition of Al3Sc on itself. The slab was cut from the crystal at rev-vdW-DF2's lattice (a = 4.094 Å), and is 7.3 Å thick, with its lowest 50% of atoms held and Al and Sc outermost. In rev-vdW-DF2 it had the lowest surface energy of 9 endings of 5 low-index faces that aren't polar, each in its smallest cell, at chemical potentials midway between those of the film's equilibria with its two neighbouring solids. In rev-vdW-DF2's tests of this slab with Cl, CO and an adatom, a finer k-mesh than the energies' moved an energy of adsorption by up to 0.03 eV (2.3%), a wider cell (where the site was the same) by 0.04 eV (2.8%), and more held layers by 0.11 eV (7.6%), where the percentages are of those energies' mean size.", "method": "Plane-wave PAW DFT in our DFT code. rev-vdW-DF2 made the structures and vibrations, from starts that learned potentials proposed, and r²SCAN+rVV10, optB88-vdW and RPBE are single points on those structures. optB88-vdW is close kin to rev-vdW-DF2, so their agreement shows little. RPBE has no dispersion, so it binds large fragments too weakly, to the slab and to each other. A star marks what is adsorbed. Energies are electronic, with no zero-point energy unless they say so. PET-MAD ran with D3 dispersion. The slab is Al48Sc16, with its lowest 32 atoms held, in a cell of 1.16 nm² by 27.5 Å, with a dipole correction. Its k-mesh is 2×2 shifted for structures and 3×3 shifted for energies, which are extrapolated from a Gaussian smearing of 0.2 eV. Each energy had a search for lower electronic states. rev-vdW-DF2's also tested for a magnet, and the other methods have spin only where it found one. In a bond or a structure the slab's atoms are marked (s) and the layer's (l), and z is from the slab's highest atom under the layer alone. Atoms count as bonded within 1.22 times the sum of their covalent radii plus 0.1 Å, and hollows of different stacking aren't told apart. Wavenumbers are with the slab held still, so by the reduced mass the stretch of a bond to one of its atoms is too low, by up to about half where that atom is much the lighter. The layer is held still too, so the stretch of a heavy atom's bond to one of its light atoms can be several times too low. The layer's copies are spectators, and whatever the equation names is added to them. Every structure has that same count, which stay whole on the slab but are arranged anew, and its energy is taken against the layer alone, as its own search arranged it, which needn't be the lowest way. What is added can squeeze the spectators into the rest of a small cell, which can cost more than on a wide face at this coverage. Only a metal atom that is added, bare or in a complex, may bond to spectators, and not if one of its ligands is their like. Any other bond to one counts as another species, and so as another step. Whether such a layer would form, or last at a process's temperature, isn't tested here.", "the_layer_alone_in_rev-vdW-DF2": {"copies_by_their_bonds": {"I to 2 Al and 1 Sc": 4, "I to 1 Al and 1 Sc": 2}}, "known_errors": ["Against 9 binding energies of H, O and small molecules on Ru, Rh and Ir, derived from measurements, the mean absolute error was 0.33 eV (29% of the mean size) in rev-vdW-DF2, 0.49 (43%) in r²SCAN+rVV10, 0.33 (29%) in optB88-vdW and 0.29 (25%) in RPBE. In rev-vdW-DF2, all of them were too strong. RPBE's error is mostly that of NH₃ and two alkanes, which it binds too weakly or not at all. In rev-vdW-DF2, 7 differences between them of over 0.2 eV (0.61 on average) were 25% off, and 100% had the right sign. So rev-vdW-DF2 missed our pass mark (0.2 eV and 25%, with differences under 50% off and 85% right in sign). Trends between faces are barely tested. No measured case had a halogen, a precursor or a large ligand, or was on Mo or a compound.", "In all 26 whole reactions that were checked against tabulated enthalpies (of metal halides, carbonyls and RuO₄), all four methods put the way from the gaseous precursor to the film too far uphill, by a mean 1.6 to 1.9 eV a molecule (47% to 57% of the mean size). Their spread doesn't show this error, and how it's shared among the steps is unknown.", "That check is of clean faces. Among spectators only two values were checked, water's binding among O on Ru and CO's barrier to burning among O on Rh (with 0.44 of a layer, against the measured 0.5), and the mean absolute error was 0.18 eV (20% of the mean size) in rev-vdW-DF2, 0.33 (37%) in r²SCAN+rVV10, 0.18 (21%) in optB88-vdW and 0.27 (30%) in RPBE. These are too few for a pass.", "A lower arrangement may exist. A fragment that is no step's reactant has seldom had such a start.", "Of 161 random states and tops on covered faces, a search twice as long from another seed found one lower by over 0.1 eV for 29 (18%), by 1.12 eV at most, and only a higher one for 25. It found one for 1 of the 2 that had none.", "In 14 random cases with no spin in the narrower cells, VASP's r²SCAN+rVV10 gave the saddles' heights over their two ends within 0.008 eV of this program's on average (1.0% of their mean size), and 0.04 eV at worst."], "search": "The learned potential PET-MAD relaxed 56 starts, and then 32 changes to the lowest. The starts brought the free molecule down onto the layer or into a hole in it, or took its poses from the clean face, so a lower form may lie behind a barrier. Some were set aside, as it bonded to a spectator (29 starts); a spectator rose out of contact with the slab (1 start). Another learned potential relaxed the lowest again. DFT relaxed 4 of the proposed structures.", "reaction": "AlI3(g) → AlI3*", "its_energy_eV": {"covered": {"rev-vdW-DF2": -0.73, "r²SCAN+rVV10": -0.73, "optB88-vdW": -0.73, "RPBE": 1.14, "range": "1.87 eV, 225% of their mean size (0.00 eV without RPBE)", "signs": "differ, but only by RPBE's"}, "clean": {"rev-vdW-DF2": -2.52, "r²SCAN+rVV10": -2.53, "optB88-vdW": -2.54, "RPBE": -1.27}}, "rise_from_the_clean_face_eV": {"rev-vdW-DF2": 1.79, "r²SCAN+rVV10": 1.81, "optB88-vdW": 1.81, "RPBE": 2.42, "range": "0.63 eV, 32% of their mean size (0.02 eV without RPBE)", "signs": "agree"}, "in_rev-vdW-DF2": {"bonded": "Al to 1 Al and 1 Sc; I to 1 Al and 1 Sc", "bonded_on_the_clean_face": "Al to 2 Al and 1 Sc; I to 1 Sc (×3)", "bonds_to_the_slab_Å": {"Al1–Al(s)": [2.77], "Al1–Sc(s)": [3.36], "I4–Al(s)": [2.78], "I4–Sc(s)": [3.08]}, "own_bonds_Å": {"Al1–I2": 2.58, "Al1–I3": 2.56, "Al1–I4": 2.78}, "bader_charge_e": -0.7, "bader_charges_e": {"Al1": 1.28, "I2": -0.66, "I3": -0.66, "I4": -0.67}, "work_function_eV": {"the_layer_alone": 4.58, "with_it": 5.13}, "wavenumbers_cm-1": "30 40 46 52 53 67 83 89 105 183 281 311", "to_the_nearest_spectators_Å": ["Al1–I(l) 3.34", "I4–I(l) 3.71", "I4–I(l) 3.71"], "structure_Å": "Al1 0.00 0.00 2.58; I2 0.88 -1.97 4.00; I3 -1.00 1.65 4.25; I4 2.49 1.21 2.41; Sc(s) -2.15 -0.34 0.02; Al(s) 0.68 -0.39 -0.08; Sc(s) 3.59 -0.34 -0.02; Al(s) 2.24 2.24 -0.17; I(l) -2.31 -2.38 2.20; I(l) 4.65 -1.80 2.35; I(l) 4.87 4.06 2.26"}, "doubts": ["Some of these results are doubtful; see the notes after them."], "notes_on_the_results": {"doubts": ["In rev-vdW-DF2 3 of 4 starts of AlI3* didn't stay as they were. The lowest of those bonded to a spectator, or changed or pushed off one, 0.40 eV below the given state, which may be short-lived."]}, "run_times": ["a search for a fragment's layers with the learned potential PET-MAD (76 atoms): 1,589 s on 16 vCPUs (AMD EPYC).", "anneals by molecular dynamics, and relaxations with a learned potential, and not DFT (70 atoms): 92 s on one shared H100.", "relaxations with a learned potential, and not DFT, 2 runs (70 to 74 atoms): 1 to 2 s each on one shared H100.", "rev-vdW-DF2 relaxation of a slab in our DFT code, 9 runs (70 to 74 atoms): 42 to 164 s each on 16 vCPUs (AMD EPYC, Intel Xeon).", "rev-vdW-DF2 single point on a slab in our DFT code, with a search for lower electronic states, 4 runs (70 to 74 atoms): 15 to 193 s each on 16 vCPUs (AMD EPYC).", "a search for a fragment's poses with the learned potential PET-MAD (68 atoms): 763 s on 16 vCPUs (AMD EPYC).", "a search for a fragment's poses among spectators with the learned potential PET-MAD (74 atoms): 329 s on 16 vCPUs (Intel Xeon).", "r²SCAN+rVV10 single point on a slab in our DFT code, with a search for lower electronic states, 2 runs (70 to 74 atoms): 118 to 182 s each on 16 vCPUs (AMD EPYC).", "optB88-vdW single point on a slab in our DFT code, with a search for lower electronic states, 2 runs (70 to 74 atoms): 34 to 85 s each on 16 vCPUs (AMD EPYC, Intel Xeon).", "RPBE single point on a slab in our DFT code, with a search for lower electronic states, 2 runs (70 to 74 atoms): 30 to 33 s each on 16 vCPUs (AMD EPYC, Intel Xeon).", "rev-vdW-DF2 force constants of an adsorbate by finite differences in our DFT code (74 atoms): 832 s on 16 vCPUs (Intel Xeon)."]}